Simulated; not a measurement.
{"formula": "Cs2CrO4", "space_group": "Pnma", "property": "relaxed structure and ground state", "method": {"name": "r²SCAN+D3", "program": "dft", "in_general": "The crystal is relaxed with density functional theory in a plane-wave PAW code, using r²SCAN+D3, with spin. That is r²SCAN, a meta-GGA functional, with the D3(BJ) correction for dispersion forces. DFT starts from a learned potential's guess (PET-MAD or PET-OMat) where that lies near the starting structure, and from the starting structure too where the guess goes far. A few collinear magnetic orders are tried wherever a moment survives, and the relaxation keeps the starting symmetry unless such an order lowers it. All this is at 0 K, for perfectly ordered crystals, without zero-point energy, spin–orbit coupling or a Hubbard U. D3 adds an attraction between pairs of atoms, whose strength goes by their elements and their numbers of neighbours. It is used with Becke–Johnson damping and without its three-body term. D4 has one, but its pair terms differ too, since they depend on charges and have other fitted numbers. In the binding between layers, chains or molecules, that difference outweighed the triples in about half of 38 crystals that we compared. For some elements the pairs' strength can change abruptly with the number of neighbours, which put steps of up to 75 meV per atom in the energies of their measured crystals as we scaled the cells. Such steps turned up with Cr, Mn, Fe, Co, Ni, Ge, Mo, Tc, Ru, Pd, In, Sn, W, Re, Tl and Pb, though seldom with some of them."}, "notes": ["The dispersion term of r²SCAN+D3 can change abruptly with an atom's number of neighbours. As we scaled measured crystals' cells, this put steps of up to 53 meV per atom in the energies of some with Cr. We didn't check this crystal or its elements' references for such a step. One could make its cell and energy wrong."], "values": {"volume_Å3_per_atom": 20.89, "density_g_per_cm3": 4.34, "formation_energy_eV_per_atom": -2.193, "band_gap_eV": 3.49, "least_direct_gap_eV": 3.51, "magnetic_order": "none"}, "structure": {"cell": {"a": 8.398, "b": 6.256, "c": 11.134}, "sites": [["Cs", "4c", 0.0162, 0.25, 0.195], ["Cs", "4c", 0.3318, 0.25, 0.9095], ["Cr", "4c", 0.264, 0.25, 0.5801], ["O", "4c", 0.2075, 0.25, 0.4385], ["O", "4c", 0.4589, 0.25, 0.5884], ["O", "8d", 0.1934, 0.035, 0.6459]], "relaxed_in": "r²SCAN+D3", "starting_structure": "a measured one from the Crystallography Open Database", "before_relaxation": {"space_group": "Pnma", "cell": {"a": 8.363, "b": 6.226, "c": 11.135}, "sites": [["Cs", "4c", 0.019, 0.25, 0.2], ["Cs", "4c", 0.322, 0.25, 0.917], ["Cr", "4c", 0.242, 0.25, 0.583], ["O", "4c", 0.178, 0.25, 0.447], ["O", "4c", 0.433, 0.25, 0.583], ["O", "8d", 0.178, 0.039, 0.65]]}}, "measured": ["Measured at an unlisted temperature: a = 8.363 Å, b = 6.226 Å and c = 11.135 Å (Miller, Zeitschrift für Kristallographie, 1938; COD 1010443). Cells that old were often given in kX units, and so may be 0.2% too short. The relaxed volume is 0.9% larger. In the measured cell, the relaxed fractional coordinates put every atom within 0.27 Å of its measured place."], "notes_on_the_results": {"notes": ["Relaxed Cs₂CrO₄: space group Pnma, 28 atoms in the primitive cell, 20.89 Å³ per atom, 4.34 g/cm³", "Neighbours: Cs1 has 9 O at 2.99 to 3.35 Å. Cs2 has 11 O at 3.13 to 3.73 Å and 4 Cr (1 at 3.63, 1 at 3.71 and 2 at 3.75 Å) [2 more O at 4.44 Å]. Cr has 4 O (3 at 1.64 and 1 at 1.65 Å) [CrO₄ tetrahedron]. O1 has 1 Cr at 1.65 Å and 5 Cs (4 at 2.99 to 3.16 and 1 at 3.58 Å). O2 has 1 Cr at 1.64 Å and 5 Cs at 3.13 to 3.73 Å. O3 has 1 Cr at 1.64 Å and 5 Cs at 3.07 to 3.43 Å.", "DFT ends in this structure both from the starting structure and from a learned potential's guess.", "Formation energy: −2.193 eV per atom, from bcc Cs (space group Im-3m), antiferromagnetic bcc Cr (space group Im-3m) and O₂ molecules.", "Magnetism: no moments survive from a start with parallel spins.", "Band gap (r²SCAN+D3): 3.49 eV, indirect, from a point near k = (0, 0.3, 0) to Γ. The least direct gap is 3.51 eV, at Γ. Here k is in the reciprocal axes of the conventional cell."]}, "run_times": {"this_calculation": ["The learned potential PET-OMat, first guess at the structure, which DFT may not use (28 atoms): 9 s on 4 vCPUs (AMD EPYC).", "r²SCAN+D3 single point, 2 runs (28 atoms, spin-polarised): 75 s (18 k-points) and 78 s (16 k-points) on 4 vCPUs (AMD EPYC).", "r²SCAN+D3 single point (28 atoms, 72 k-points): 7 s on 16 vCPUs (AMD EPYC).", "r²SCAN+D3 relaxation, 2 runs (28 atoms, 5 steps): 8 s (18 k-points) and 1.8 min (12 k-points) on 16 vCPUs.", "r²SCAN+D3 single point with band energies, 2 runs (28 atoms, 16 k-points): 9 s (bands at 26 k-points) and 10 s (bands at 55 k-points) on 16 vCPUs (AMD EPYC).", "r²SCAN+D3 single point with band energies (28 atoms, 16 k-points, bands at 7 k-points): 25 s on 4 vCPUs (AMD EPYC).", "s-dftd3, D3 dispersion energies at several volumes (28 atoms): 1 s on 4 vCPUs (AMD EPYC).", "Together these used 50 vCPU-minutes."]}}